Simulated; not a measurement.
{"formula": "ZrAuZn3", "space_group": "P2_1/m", "property": "orbital make-up of the electronic states", "method": {"name": "r²SCAN, with Löwdin's projections of the states", "program": "our DFT code", "known_error": "In our tests on 61 crystals, our DFT code and VASP agreed within 0.05 eV on a centre and 1 point on a share nine times in ten, but another choice of orbitals often changes a share by 10 to 60% of itself, and typically moves a centre by 0.1 eV, or by 0.3 for an early metal's d and 0.7 for a metal's p."}, "notes": ["Our DFT code projects the states on free atoms' orbitals, made orthogonal by Löwdin's method, and our own script averages over energy, so counts and shares are approximate.", "A shell's centre is the mean energy of the middle 80% of its filled states, over all its element's atoms, and its marks are the means around their 10% and 90% points. Its count includes its share of the bonds, so a formally empty shell has one too.", "In our tests against measurement (in arXiv:1505.05245 and arXiv:2007.11150), r²SCAN put the d states of Zn and Cd 1.6 to 3.2 eV too high.", "Energies are from the Fermi level, and states are counted down to −12 eV, or −17 for Zr 4d and Zn 3d. A shell may have gaps between its marks, so its centre is a mean and needn't be a level. Weight in a distant band can pull a mark far out, and the centre too.", "Densities of states are of both spins, and are converged to about 5%, except beside narrow peaks and in dips. Those at the Fermi level are averaged over about 0.1 eV, so beside a steep edge they take in its tail.", "The rest of the states lies in shells that aren't named, such as most elements' outer s, or in no orbital, as between the atoms. Most metals' empty p shells aren't projected on, so their neighbours' counts and shares take in part of that weight.", "These states are calculated without spin–orbit coupling, which would split Au 5d."], "caution": "The crystal's structure or ground state is in some doubt; see the notes after the results.", "structure": {"cell": {"a": 7.005, "b": 4.147, "c": 5.887, "beta": 108.65}, "sites": [["Zr", "2e", 0.2017, 0.25, 0.1758], ["Au", "2e", 0.4472, 0.25, 0.8105], ["Zn", "2e", 0.0188, 0.25, 0.6419], ["Zn", "2e", 0.6318, 0.25, 0.4862], ["Zn", "2e", 0.7993, 0.25, 0.16]], "relaxed_in": "r²SCAN", "starting_structure": "a calculated one from the Alexandria database"}, "values": {"filled_shells": {"Zr 4d": {"electrons_per_atom": 3.7, "centre_eV": -1.92, "lower_mark_eV": -6.2, "upper_mark_eV": -0.3}, "Au 5d": {"electrons_per_atom": 9.7, "centre_eV": -5.23, "lower_mark_eV": -7.1, "upper_mark_eV": -3.8}, "Zn 3d": {"electrons_per_atom": 10.0, "centre_eV": -7.65, "lower_mark_eV": -8.2, "upper_mark_eV": -6.9}}, "states_at_the_fermi_level_per_eV_per_atom": 0.32, "mean_states_per_eV_per_atom_in_ranges_from_the_fermi_level": {"−1.5 to 0 eV": 0.47, "−0.3 to 0 eV": 0.42, "0 to 0.3 eV": 0.31, "0 to 1.5 eV": 0.42}, "shares_at_the_fermi_level_percent": {"Zr 4d": 62, "Au 5d": 3, "Zn 3d": 2, "the rest": 33}, "states_at_the_fermi_level_per_eV_per_atom_of_its_element": {"Zr 4d": 1.0, "Au 5d": 0.056, "Zn 3d": 0.01}}, "ground_state": {"method": "r²SCAN", "program": "our DFT code", "energy_above_hull_meV_per_atom": 36, "magnetic_order": "none"}, "notes_on_the_results": {"notes": ["Within 1.5 eV of the Fermi level the density of states, per eV and atom and averaged over about 0.1 eV, is highest (0.55) at +1.05 eV. Within 1.5 eV of the Fermi level it is lowest (0.29) at +1.35 eV.", "The remaining notes are on the crystal's structure and ground state.", "The crystal's relaxation moved far from the starting structure."]}, "run_times": {"this_property": ["Our DFT code, r²SCAN single point with density of states (10 atoms, 378 k-points, 1,920-point k-mesh for the density of states): 30 s on 16 vCPUs (AMD EPYC)."]}}